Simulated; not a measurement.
{"formula": "AuScSnS3", "space_group": "Pnma", "property": "electric field gradients and quadrupole couplings", "method": {"name": "r²SCAN", "program": "dft", "known_error": "These runs use's own PAW data, which differ from the ground state's."}, "notes": ["The gradients are for atoms at rest. Vzz is the tensor's principal value of largest size. A coupling is the size of eQVzz/h, for the isotope's tabulated quadrupole moment Q (Stone, IAEA, INDC(NDS)-0833, 2021). A site's number counts its element's sites in the structure's order.", "Spin–orbit coupling is left out, which can move the gradients at and beside Au and Sn. In our tests it moved some heavy elements' by next to nothing, and Bi's in Bi₂Se₃ by over half."], "caution": "The crystal's structure or ground state is in some doubt; see the notes after the results.", "structure": {"cell": {"a": 9.774, "b": 3.814, "c": 14.372}, "sites": [["Au", "4c", 0.1848, 0.25, 0.145], ["Sc", "4c", 0.1549, 0.25, 0.4577], ["Sn", "4c", 0.0329, 0.25, 0.7997], ["S", "4c", 0.0055, 0.25, 0.606], ["S", "4c", 0.1716, 0.25, 0.9852], ["S", "4c", 0.2785, 0.25, 0.2929]], "relaxed_in": "r²SCAN", "starting_structure": "a calculated one from the Open Quantum Materials Database"}, "values": {"sites": {"Au": {"Vzz_1e21_V_per_m2": -46.6, "asymmetry": 0.0, "Vzz_axis": "towards a neighbouring S", "isotope": "197Au", "quadrupole_coupling_size_MHz": 616, "highest_NQR_line_MHz": 308}, "Sc": {"Vzz_1e21_V_per_m2": 1.91, "asymmetry": 0.08, "isotope": "45Sc", "quadrupole_coupling_size_MHz": 10.2, "highest_NQR_line_MHz": 2.18}, "Sn": {"Vzz_1e21_V_per_m2": 13.4, "asymmetry": 0.8}, "S1": {"Vzz_1e21_V_per_m2": 5.04, "asymmetry": 0.07, "isotope": "33S", "quadrupole_coupling_size_MHz": 8.46, "highest_NQR_line_MHz": 4.23}, "S2": {"Vzz_1e21_V_per_m2": 9.98, "asymmetry": 0.15, "isotope": "33S", "quadrupole_coupling_size_MHz": 16.7, "highest_NQR_line_MHz": 8.4}, "S3": {"Vzz_1e21_V_per_m2": 4.83, "asymmetry": 0.8, "isotope": "33S", "quadrupole_coupling_size_MHz": 8.1, "highest_NQR_line_MHz": 4.46}}}, "ground_state": {"method": "r²SCAN", "program": "dft", "energy_above_hull_meV_per_atom": 31, "magnetic_order": "none"}, "notes_on_the_results": {"notes": ["Among the atoms of Au, Vzz lies along 2 different directions.", "By Löwdin's projections in the DFT code, Au's d orbitals hold 9.62 electrons, and dxy + dx²−y² − (dxz + dyz)/2 − dz² is +0.20, with z along the axis of Vzz. These counts move charge from anions to cations, so they compare only between sites with like neighbours, and to about 0.03 electron. A positive imbalance makes Vzz more positive, but uneven p orbitals, which aren't counted, often outweigh it.", "The gradient at Au is less sure than the known error says. Those of linear gold(I) were 11 to 38% too small, and those of square-planar gold(III) up to 1.9 mm/s off, most of all where the measured one is near zero.", "The remaining notes are on the crystal's structure and ground state.", "In r²SCAN, a gap as narrow as this crystal's is often half the real one, or less."]}, "run_times": {"this_property": ["r²SCAN single point with electric field gradients (24 atoms, 72 k-points): 57 s on 4 vCPUs (Intel Xeon).", "r²SCAN single point (24 atoms, 72 k-points): 11 s on 16 vCPUs (AMD EPYC).", "Together these used 6.7 vCPU-minutes."]}}